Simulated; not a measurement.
{"formula": "LiAg2VO4", "space_group": "I-4", "property": "Bader charges", "method": {"name": "r²SCAN, with Bader's analysis of the density", "program": "our DFT code", "known_error": "In our tests on over 100 crystals, our DFT code's and VASP's mean charges of an element differed by 0.01 e in the median, and by about 0.3 e at most, in perchlorates, where our DFT code's match a calculation with all the electrons."}, "notes": ["A Bader charge is not an oxidation state: in a salt it's usually smaller, and in an alloy it also counts how the atoms share the space.", "Our own script averages the atoms' charges, and gives any maximum of the density on a bond between two like atoms of a non-metal or metalloid to those atoms.", "The remaining notes are on the crystal's structure and ground state.", "r²SCAN puts Cu's and Ag's filled d levels too high, so such a compound's gap is typically 0.8 to 1.5 eV too narrow, and can close."], "structure": {"cell": {"a": 4.959, "c": 8.542}, "sites": [["Li", "2a", 0, 0, 0], ["Ag", "2b", 0, 0, 0.5], ["Ag", "2c", 0, 0.5, 0.25], ["V", "2d", 0, 0.5, 0.75], ["O", "8g", 0.1636, 0.268, 0.866]], "relaxed_in": "r²SCAN", "starting_structure": "a calculated one from the Alexandria database"}, "values": {"mean_charges_e": {"Li": 0.9, "Ag": 0.67, "V": 2.23, "O": -1.12}, "mean_basin_volumes_Å3": {"Li": 3.0, "Ag": 19.1, "V": 7.3, "O": 14.2}}, "ground_state": {"method": "r²SCAN", "program": "our DFT code", "energy_above_hull_meV_per_atom": 10, "magnetic_order": "none"}, "run_times": {"this_property": ["Our DFT code, r²SCAN single point with Bader charges (8 atoms, 432 k-points): 13 s on 4 vCPUs (AMD EPYC)."]}}